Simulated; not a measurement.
{"formula": "GaSe2", "space_group": "P-1", "property": "spin–orbit splittings at the band edges", "method": {"name": "r²SCAN with spin–orbit coupling", "program": "dft", "known_error": "In our tests on 11 semiconductors with no atom heavier than tellurium, r²SCAN's split-off energies were typically 5% under the measured ones (in Carrier and Wei, arXiv:cond-mat/0403409), while its gaps are usually too narrow, and its spin splittings have had only one test against measurement (Sakano et al., arXiv:1205.3005)."}, "notes": ["The bands, and so the gap, were made self-consistent with spin–orbit coupling, with no atom moved.", "The crystal has an inversion, which with time reversal keeps every level twofold, so no band's spins are split.", "Coordinates of k are in the reciprocal axes of the conventional cell."], "caution": "The crystal's structure or ground state is in some doubt; see the notes after the results.", "structure": {"cell": {"a": 3.874, "b": 5.963, "c": 7.444, "alpha": 112.6, "beta": 100.64, "gamma": 91.3}, "sites": [["Ga", "2i", 0.1842, 0.3622, 0.3104], ["Se", "2i", 0.0975, 0.3033, 0.9743], ["Se", "2i", 0.2774, 0.7881, 0.5628]], "relaxed_in": "r²SCAN+rVV10", "starting_structure": "a calculated one from the Alexandria database"}, "values": {"r²SCAN_gap_without_the_coupling_eV": 0.92, "r²SCAN_gap_with_the_coupling_eV": 0.92, "valence_top_at": "near k = (0.08, −0.47, 0.01)", "conduction_bottom_at": "near k = (0.07, −0.51, 0.13)", "valence_spin_splitting_meV": 0, "valence_spin_splitting_coefficient_α_eV_Å": 0, "conduction_spin_splitting_meV": 0, "conduction_spin_splitting_coefficient_α_eV_Å": 0}, "ground_state": {"method": "r²SCAN+rVV10", "program": "dft", "energy_above_hull_meV_per_atom": 98, "magnetic_order": "none"}, "notes_on_the_results": {"notes": ["Without the coupling, neither edge is a threefold level that lies clear of the other bands, so no split-off energy is given.", "The remaining notes are on the crystal's structure and ground state.", "At its size, the gap in r²SCAN+rVV10 is typically 20 to 40% too narrow, by our tests, and can be under half the real one."]}, "run_times": {"this_property": ["r²SCAN single point, 2 runs (6 atoms): 7 s (60 k-points) and 23 s (288 k-points) on 4 vCPUs (AMD EPYC).", "r²SCAN single point with band energies (6 atoms, 160 k-points, bands at 427 k-points): 10 s on 16 vCPUs (AMD EPYC).", "r²SCAN single point with band energies, 2 runs (6 atoms, 160 k-points): 15 s (bands at 44 k-points) and 19 s (bands at 68 k-points) on 4 vCPUs (AMD EPYC).", "r²SCAN+SOC single point with band energies (6 atoms, 112 k-points, with a search for the band edges over many further k-points): 14 s on 16 vCPUs (AMD EPYC).", "Together these used 11 vCPU-minutes."]}}